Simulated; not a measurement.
{"formula": "HfTi3Ru4", "space_group": "Pmmm", "property": "electric field gradients and quadrupole couplings", "method": {"name": "r²SCAN", "program": "dft", "known_error": "In our tests on 74 crystals, 83 quadrupole couplings of various elements lay typically 10% from the measured ones, and within 25% four times in five, though small ones can be far off."}, "notes": ["The gradients are for atoms at rest. Vzz is the tensor's principal value of largest size. A coupling is the size of eQVzz/h, for the isotope's tabulated quadrupole moment Q (Stone, IAEA, INDC(NDS)-0833, 2021). A site's number counts its element's sites in the structure's order.", "Spin–orbit coupling is left out, which can move the gradients at and beside Hf. In our tests it moved some heavy elements' by next to nothing, and Bi's in Bi₂Se₃ by over half."], "caution": "Some of these results are doubtful; see the notes after them.", "structure": {"cell": {"a": 3.113, "b": 4.405, "c": 8.784}, "sites": [["Hf", "1a", 0, 0, 0], ["Ti", "1c", 0, 0, 0.5], ["Ti", "2r", 0, 0.5, 0.2556], ["Ru", "1f", 0.5, 0.5, 0], ["Ru", "1h", 0.5, 0.5, 0.5], ["Ru", "2s", 0.5, 0, 0.2581]], "relaxed_in": "r²SCAN", "starting_structure": "a calculated one from the Alexandria database"}, "values": {"sites": {"Hf": {"Vzz_1e21_V_per_m2": -1.69, "asymmetry": 0.09, "isotope": "177Hf", "quadrupole_coupling_size_MHz": 138, "highest_NQR_line_MHz": 29.5}, "Ti1": {"Vzz_1e21_V_per_m2": -0.57, "asymmetry": 0.22, "Vzz_axis": "along c", "isotope": "49Ti", "quadrupole_coupling_size_MHz": 3.41, "highest_NQR_line_MHz": 0.727}, "Ti2": {"Vzz_1e21_V_per_m2": -0.05, "asymmetry": 0.69, "Vzz_axis": "along a", "isotope": "49Ti", "quadrupole_coupling_size_MHz": 0.285, "highest_NQR_line_MHz": 0.058}, "Ru1": {"Vzz_1e21_V_per_m2": 2.75, "asymmetry": 0.1, "isotope": "101Ru", "quadrupole_coupling_size_MHz": 30.6, "highest_NQR_line_MHz": 9.15}, "Ru2": {"Vzz_1e21_V_per_m2": 1.7, "asymmetry": 0.94, "isotope": "101Ru", "quadrupole_coupling_size_MHz": 19.0, "highest_NQR_line_MHz": 5.06}, "Ru3": {"Vzz_1e21_V_per_m2": -0.88, "asymmetry": 0.94, "isotope": "101Ru", "quadrupole_coupling_size_MHz": 9.8, "highest_NQR_line_MHz": 2.62}}}, "ground_state": {"method": "r²SCAN", "program": "dft", "energy_above_hull_meV_per_atom": 26, "magnetic_order": "none"}, "notes_on_the_results": {"notes": ["At Ti1, a coarser mesh of k-points changes the gradient by 6%.", "At Ti2, a coarser mesh of k-points changes the gradient by 40%.", "At Hf, Ru1, Ru2 and Ru3, a coarser mesh of k-points may change the gradient by up to a quarter, or by 0.04 × 10²¹ V/m² where it is small.", "Where the asymmetry is near 1, Vzz's sign and axis say little."]}, "run_times": {"this_property": ["r²SCAN single point with electric field gradients, 2 runs (8 atoms): 14 s (1,500 k-points) and 35 s (3,276 k-points) on 16 vCPUs (AMD EPYC)."]}}